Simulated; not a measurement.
{"film": "amorphous In–Ga–Zn oxide (In:Ga:Zn = 4:1:1)", "defect": "one added H", "method": "Plane-wave PAW DFT in VASP 6.6.1, with the potentials In_d, Ga_d_GW, Zn, O and H, at 450 eV, in a periodic amorphous cell of about 72 metal atoms, made self-consistent at the one k-point (¼, ¼, ¼). Each run begins with a rough one in PBEsol, which in a charged cell gives a BRMIX warning, as it starts from neutral atoms. Every run is a single point at a structure that r²SCAN relaxed in our DFT code, in a cell that a learned potential had quenched. A defect's structure is a minimum from a search about one site. It needn't be the lowest there, nor its charge the stable one. The cell has one defect for about 100 O, and a uniform background cancels any charge. Its O are matched to the perfect film's by the least movement, which also names any vacant site, and a distance from the defect is from the nearest of that site and its H. r²SCAN and LAK are meta-GGAs, and HSE06 is a screened hybrid. A shift is a core electron's binding energy, as XPS sees it, less its element's mean in the perfect cell. An initial-state shift has no hole, and is that of the depth of r²SCAN's 1s level, for the metals too. A shift with the hole comes from the cost in total energy of taking an electron from one atom's O 1s, In 3d, Ga 2p or Zn 2p shell and out of the cell, while the valence electrons relax, without spin, and the atoms and the other core electrons are held. That cost less the 1s level's depth is set against its mean over eight O, or two atoms of that metal, drawn at random from the perfect cell, and the difference is added to the initial-state shift. A defect's cell is aligned with the perfect one on the levels of the half of the atoms that lie furthest from the defect. The atoms described are any hydroxyl's O, the nearest metal to any H on metal and, where electrons are trapped, the nearby metal or pair of metals whose spheres gain most s electrons in r²SCAN. Beside an H, those must also match the metals that hold the electrons in our DFT code. If that leaves no O or no metal, the most changed one is added, which is that within 4 Å whose 1s level the defect moves most, up or down. In, Ga and Zn count as bonded to O within 2.65, 2.35 and 2.5 Å, and to H within 2.45, 2.2 and 2.25, and H to O within 1.3.", "film's_making": "The film is modelled by 7 cubic, periodic and stoichiometric cells of 174 atoms, with no surface and no hydrogen of their own. A learned potential cooled each from a melt, at 10 K/ps from 1,900 to 700 K, at no pressure. 1 more of this film's cells was dropped for beginning to crystallise. r²SCAN relaxed the cells to zero pressure, though a cube keeps a shear stress of about 1 GPa, and aged them: it put a vacancy (neutral, and +2) or a proton at each O, or a hydride beside each metal atom, relaxed, undid that and relaxed again, and kept any form that was over 0.04 eV lower with no O–O or metal–metal bond. A wider search can still find lower ones. A sputtered or ALD film isn't made so, and its structure may differ.", "known_errors": "An initial-state shift can have the wrong sign beside a defect: in our first 450 or so defects, r²SCAN's hole added 0.4 to 1.0 eV at a hydroxyl, and took 0.3 to 1.0 eV from a metal with trapped electrons, 0.2 ± 0.1 from a hydride's metal and 0.1 ± 0.2 from an O beside a vacancy. Beside a charged defect that was alone, with no free carriers, the shifts would be roughly 0.2 eV higher for each positive charge and lower for each negative one, which can be 100% of them, and that isn't added. The few drawn atoms leave the zero of the shifts with a hole unsure by about 0.04 eV, or 8% of a shift of 0.5 eV. In five defects' cells, a cutoff of 600 eV or four k-points moved r²SCAN's shifts by at most 0.01 eV, or 2% of their mean size. Between gases, such shifts were within about 5% of those of PySCF with all electrons, though each metal had only two or three gases. No larger cell was tried, and no second code has repeated a film.", "lab_check": "Against hydroxyls' measured O 1s shifts in eight crystalline hydroxides and oxyhydroxides, r²SCAN's were 14% (0.16 eV) off on average, mostly too small, which passes our bar of 25%. LAK's and HSE06's were 12% off. In amorphous InGaZnO₄, ZnGa₂O₄ and ZnAl₂O₄, seven separations of O 1s from a metal's line, less the same in that metal's own oxide, were 92% (0.23 eV) off in r²SCAN, which misses that bar, though the sources themselves scatter by 0.1 to 0.3 eV. The shifts of metal–metal bonds in GaSe and InSe had the right sign and were 33% too small, but are too few for a test. No shift at a vacancy or a hydride was checked.", "series": "XPS shifts: added H atoms in amorphous In–Ga–Zn oxide (In:Ga:Zn = 4:1:1)", "cell": {"name": "cell 5, site 157", "atoms_with_no_defect": "In48 Ga12 Zn12 O102", "side_Å": 13.17, "film's_density_g/cm³": 6.37}, "charge": "−1", "hydrogen_is": "a hydroxyl", "atoms_within_4_Å_of_the_defect_or_described_below,_by_their_numbers_in_this_cell,_xyz_in_Å": "H 174: 0.00 0.00 0.00; O 110: 0.58 -0.78 -0.31; O 144: -1.15 1.05 0.30; Ga 51: -0.38 1.57 1.88; Ga 48: -0.31 -2.47 -0.01; In 38: -2.42 -0.13 -0.89; In 27: 1.27 0.07 -2.36; O 86: 2.00 1.50 -1.03; In 19: 2.62 -0.98 0.49; O 122: 0.14 0.15 2.89; O 73: -1.19 0.07 -2.65; O 126: -1.66 -2.15 -1.31; O 74: -1.36 -2.45 1.48; O 157: 1.51 -2.33 1.81; O 143: 1.30 2.30 2.01; Zn 64: 0.82 3.04 -1.60; In 12: -0.15 -1.86 3.06; O 115: 1.00 -1.91 -3.05; In 35: -2.42 3.07 0.15; O 151: -3.33 1.68 -1.21; O 77: 0.61 -3.85 -0.68; O 108: 0.76 1.83 -3.45; In 5: 4.69 -2.72 -0.11", "about_this_form": ["This form is a minimum in r²SCAN, but not in HSE06. Relaxing it in HSE06 in our DFT code led to another structure, with a move of 0.5 Å and a formation energy about 0.3 eV lower. All values here, HSE06's included, are at r²SCAN's structure.", "Its H is bonded as at charge +1, and metals nearby trap the two further electrons. Except in Ga-rich films with no In, such forms nearly always lie over their site's form at +1 in HSE06, even with the Fermi level at the conduction edge."], "atoms": [{"line": "O 1s of atom 110", "is": "a hydroxyl's O", "neighbours_(and_how_many_O_each_metal_has)": "Ga at 1.94 Å (4 O), In at 2.20 Å (3 O), In at 2.32 Å (6 O); H at 1.019 Å", "from_the_defect_Å": 1.02, "in_the_perfect_film": "Ga at 1.89 Å (5 O), In at 2.06 Å (5 O), In at 2.14 Å (6 O)", "moved_from_there_Å": 0.5, "initial-state_shift_in_r²SCAN_eV": 1.48, "of_which_the_change_from_the_perfect_film_eV": 1.4, "shift_with_the_hole_eV": {"r²SCAN": 1.97, "LAK": 2.07, "HSE06": 1.98}}, {"line": "In 3d of atom 19", "is": "a metal with a share of the trapped electrons", "neighbours": "O at 2.11, 2.18 and 2.20 Å; nearest metal In at 2.77 Å", "from_the_defect_Å": 2.84, "in_the_perfect_film": "O at 2.06, 2.07, 2.11, 2.15 and 2.47 Å; nearest metal Ga at 3.01 Å", "moved_from_there_Å": 1.33, "s_electrons_gained_in_r²SCAN": 0.19, "initial-state_shift_in_r²SCAN_eV": 0.72, "of_which_the_change_from_the_perfect_film_eV": 0.06, "shift_with_the_hole_eV": {"r²SCAN": 0.14, "LAK": 0.16, "HSE06": 0.15}}, {"line": "In 3d of atom 5", "is": "a metal with a share of the trapped electrons", "neighbours": "O at 2.09, 2.14, 2.15 and 2.20 Å; nearest metal In at 2.77 Å", "from_the_defect_Å": 5.42, "in_the_perfect_film": "O at 2.10, 2.11, 2.11, 2.14 and 2.26 Å; nearest metal In at 3.36 Å", "moved_from_there_Å": 0.29, "s_electrons_gained_in_r²SCAN": 0.07, "initial-state_shift_in_r²SCAN_eV": 0.22, "of_which_the_change_from_the_perfect_film_eV": -0.12, "shift_with_the_hole_eV": {"r²SCAN": -0.24, "LAK": -0.29, "HSE06": -0.27}}], "other_atoms_within_4_Å": {"columns": "the atom (and its neighbours), its distance from the defect in Å, its initial-state shift in r²SCAN, and the change in that from the perfect film, in eV", "rows": ["O 144 (In2Ga) 1.58 0.18 0.27", "Ga 51 (4 O) 2.48 -0.13 -0.15", "Ga 48 (4 O, was 5 O) 2.49 0.47 0.54", "In 38 (5 O) 2.58 0.45 0.41", "In 27 (6 O) 2.68 0.36 0.37", "O 86 (InGaZn, was In2GaZn) 2.71 -0.08 -0.42", "O 122 (In2Ga) 2.90 -0.25 -0.20", "O 73 (In4) 2.90 0.32 0.16", "O 126 (In2GaZn) 3.01 0.63 0.48", "O 74 (In2Ga) 3.17 0.20 0.37", "O 157 (In2Ga, was InGa2) 3.31 0.21 0.28", "O 143 (In2Ga, was In3Ga) 3.32 -0.44 -1.29", "Zn 64 (5 O) 3.53 0.17 0.14", "In 12 (5 O) 3.58 0.10 0.11", "O 115 (In3Zn) 3.73 0.48 0.29", "In 35 (6 O) 3.91 -0.02 0.13", "O 151 (In2Ga) 3.93 0.00 0.33", "O 77 (Ga2Zn, was Ga2Zn2) 3.95 0.14 0.27", "O 108 (In3Zn) 3.98 -0.04 0.13"]}, "initial-state_shifts_in_r²SCAN_of_the_cell's_101_O_other_than_a_hydroxyl's": {"mean_change_from_the_perfect_film_of_the_12_within_4_Å_eV": 0.05, "greatest_eV": {"here": 0.71, "at_the_same_sites_in_the_perfect_film": 0.86}, "number_over_+0.8_eV": {"here": 0, "at_the_same_sites_in_the_perfect_film": 1}}, "rough_addition_to_the_shifts_beside_the_defect_if_it_were_alone,_with_no_background_or_free_carriers,_as_a_point_charge_in_the_film's_calculated_static_permittivity_eV": -0.19, "mean_seconds_for_one_hole_on_16_vCPUs,_with_the_last_two_starting_from_r²SCAN's_orbitals": {"the start in PBEsol": 256, "r²SCAN": 426, "LAK": 560, "HSE06": 2650}, "run_times": ["r²SCAN ground state, with core levels and field gradients, in VASP, 2 runs (174 to 175 atoms): 583 to 1,000 s each on 16 vCPUs (AMD EPYC).", "single points with a core hole in r²SCAN, then LAK, then HSE06, in VASP, 3 runs (175 atoms): 3,451 to 4,603 s each on 16 vCPUs (AMD EPYC).", "LAK ground state, with core levels and field gradients, in VASP (175 atoms): 968 s on 16 vCPUs (AMD EPYC).", "HSE06 ground state, with core levels and field gradients, in VASP (175 atoms): 1,865 s on 16 vCPUs (Intel Xeon)."]}